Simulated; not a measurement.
{"formula": "Cu2CdSiTeSe3", "space_group": "Cm", "property": "point defect", "of": {"defect": "F on Se's site", "site": ["Se", "4b", 0.3576, 0.2779, 0.2237]}, "method": {"name": "r²SCAN supercell at one k-point, searched from several starting structures in PBEsol, corrected for its size, and set against HSE06's band edges", "program": "VASP 6.6.1, with our DFT code for the band edges and the permittivity, and pydefect 0.10.1 for the correction", "known_error": "Twenty donors' levels were 0.15 eV from measured ones on average, but the seven deeper than 0.1 eV were 0.4 off and the worst 1.4; formation energies were 0.5 eV off for Schottky and Frenkel pairs, nearly all in halides, and a like calculation of neutral oxygen vacancies was 0.8 eV off."}, "notes": ["Charges from +1 to −1 were calculated, in a supercell of 48 atoms whose images lie 10.7 Å apart. There, at one mean-value k-point, away from Γ, VASP relaxed twelve defect structures with PBEsol, and then, with r²SCAN, the best at each charge that the defect held. A relaxation stops, often at its first step in the second functional, once it is predicted to gain under 4 meV more in the first or 8 meV in the second, and that gain is counted. One that runs out of steps may have up to 50 meV left. The size correction (after Kumagai and Oba) uses a static permittivity of 11.2 to 12.0 by axis. Of two sites it is on the one that is lowest at a charge of +1, by 0.08 eV in PBEsol. Its other charges were started only there, and on another site its levels may differ.", "F₂ is taken as no richer than at 1000 K and 1 bar, and all else is at 0 K.", "Only the nearest neighbours are listed, so longer bonds may be left out.", "The remaining notes are on the crystal's structure and ground state.", "r²SCAN puts Cu's and Ag's filled d levels too high, so such a compound's gap is typically 0.6 to 1.1 eV too narrow, and can close."], "values": {"host_band_gap_eV": 1.37, "stable_charges": [1, 0], "transition_levels": [{"charges": "+1/0", "above_valence_band_eV": 1.36, "below_conduction_band_eV": 0.01, "kind": "shallow donor"}], "formation_energy_with_fermi_level_at_valence_band_top_eV": {"+1": 0.81, "0": 2.17, "-1": 3.72}, "formation_energy_with_fermi_level_in_mid_gap_eV": 1.49, "growth_for_these_energies": {"favours_the_defect": "most", "chemical_potentials_from_elements_at_0_K_eV": {"F": -4.14, "Se": -0.62}, "in_equilibrium_with": ["the phases into which the crystal would decompose, in its place", "solid Cu₄Si from our own calculations", "solid Cu₃SiSe₄ from OQMD", "solid SiSe₂ (structure by analogy)", "solid SiF₄ from the Materials Project"]}}, "structure": {"cell": {"a": 8.287, "b": 8.237, "c": 6.878, "beta": 126.03}, "sites": [["Cu", "4b", 0, 0.2373, 0], ["Cd", "2a", 0.4943, 0, 0.4776], ["Si", "2a", 0.9767, 0, 0.4798], ["Te", "2a", 0.3524, 0, 0.7599], ["Se", "2a", 0.8913, 0, 0.7448], ["Se", "4b", 0.3576, 0.2779, 0.2237]], "relaxed_in": "r²SCAN", "starting_structure": "a calculated one from the Open Quantum Materials Database"}, "ground_state": {"method": "r²SCAN", "program": "our DFT code", "energy_above_hull_meV_per_atom": 21, "magnetic_order": "none"}, "notes_on_the_results": {"notes": ["Aligned by the mean electrostatic potential, HSE06's valence-band top lies 0.56 eV below r²SCAN's, and its conduction-band bottom 0.12 eV above r²SCAN's, whose gap is 0.70 eV with the supercell's settings. These values leave out spin–orbit coupling, which narrows the ground state's gap by 0.06 eV. Unless it is said below, a deep level stays put while those edges move, so its depth changes by that edge's shift.", "The level (+1/0) is shallow: no deeper state of its electron was found by a search that began in PBEsol, and a hydrogen-like model with a calculated band mass of 0.13 free-electron masses binds it by roughly 0.013 eV. No negative state was found to be stable in the gap (though the crossing (+1/−1) lies only 0.08 eV inside the conduction band).", "At a charge of +1, it has 1 Si at 1.61 Å, where Se had 1 Si at 2.32 Å, 2 Cu at 2.43 Å and 1 Cd at 2.69 Å (of which 2 Cu are now 3.49 to 3.64 Å away and 1 Cd is now 3.57 Å away), and lies 0.8 Å off the site, and 2 Cu atoms have moved 0.6 to 0.7 Å away from the defect's site.", "At a charge of −1 it or the atoms near it can rearrange, but the best such structure that was found misses being stable by 0.18 eV where it comes nearest: it has 1 Si at 1.69 Å and 1 Cu at 2.63 Å, where Se had 1 Si at 2.32 Å, 2 Cu at 2.43 Å and 1 Cd at 2.69 Å (of which 1 Cu is now 3.61 Å away and 1 Cd is now 3.01 Å away), and lies 1.1 Å off the site, and one Cd atom has moved 1.1 Å off its site.", "These energies put the crystal 21 meV per atom above its competing phases of other formulas, which is within the functional's error, so it is taken as level with them, which narrows the chemical potentials' range or fixes them."]}, "run_times": {"this_property": ["Our DFT code, r²SCAN single point (8 atoms, 60 k-points): 6 s on 4 vCPUs (AMD EPYC 9R45).", "Our DFT code, HSE06 single point with band energies (8 atoms, 75 k-points, bands at 3 k-points): 87 s on 16 vCPUs (Intel Xeon 6975P-C).", "Our DFT code, r²SCAN single point with band energies (8 atoms, 5×5×5 k-mesh, bands at 4 k-points): 13 s on 4 vCPUs (Intel Xeon 6975P-C).", "Our DFT code, r²SCAN DFPT Γ-point phonons, permittivity and Born charges with their ground state (8 atoms, 200 k-points, further k-points of its own for the field's response): 3.0 min on 16 vCPUs (AMD EPYC).", "pydefect, finite-size charge corrections, 11 runs: 2 to 3 s each on 4 vCPUs (AMD EPYC), summing to 28 s.", "Its runs, timed or not, include those on the perfect crystal, and any on an element, but not those behind its hull of competing phases."]}}